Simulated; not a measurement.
{"formula": "Ti6SiBi2", "space_group": "P-62m", "property": "magnetic moments under pressure", "method": {"name": "r²SCAN, from cells of slightly less and more volume with the shape and atoms relaxed, at 0 K", "program": "dft", "known_error": "In our tests of r²SCAN on three strongly magnetic metals, the net moment's fall with pressure was within 12% of the measured one in two of them, but three times too small in YFe₂, and in 29 crystals whose d ln m/d ln V was 1 or more, another meta-GGA found no magnetic order in half, and typically differed by a factor of two in the rest."}, "notes": ["The values leave out spin–orbit coupling."], "caution": "The crystal's structure or ground state is in some doubt; see the notes after the results.", "structure": {"cell": {"a": 7.178, "c": 3.757}, "sites": [["Ti", "3f", 0.3739, 0, 0], ["Ti", "3g", 0.7695, 0, 0.5], ["Si", "1a", 0, 0, 0], ["Bi", "2d", "1/3", "2/3", 0.5]], "relaxed_in": "r²SCAN", "starting_structure": "a guess, made by putting other elements into another crystal's structure, and relaxing or resizing it with learned potentials"}, "values": {"log_moment_slope_with_log_volume": null, "hydrostatic_bulk_modulus_GPa": 106}, "ground_state": {"method": "r²SCAN", "program": "dft", "energy_above_hull_meV_per_atom": 0, "magnetic_order": "antiferromagnetic", "kind_of_order_is_decided_in_this_method": false}, "notes_on_the_results": {"notes": ["With 2% less and more volume (steps of 0.02 in ln V), and the shape and atoms relaxed, in the same magnetic order, the pressure changes by +2.25 and −1.98 GPa, which is a bulk modulus of 106 GPa. Each 1% of volume changes a by 0.33% and c by 0.34%.", "The moments are lost when squeezed, so no slope is given. From the squeezed cell to the stretched one, the integral of the spin density's size is 0.000, 0.097 and 0.156 μB per atom.", "The remaining notes are on the crystal's structure and ground state.", "The magnetic order is undecided, since the lowest states are too close to rank with confidence. Only some starts reach its moments, and DFT often gives such a metal moments that the real one lacks, so this one's may not be real."]}, "run_times": {"this_property": ["r²SCAN relaxation in a fixed cell, 7 runs (18 atoms, 256 k-points, spin-polarised): from 1.9 min (3 steps) to 3.9 min (4 steps) on 16 vCPUs (AMD EPYC), summing to 20 min."]}}